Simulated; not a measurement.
{"formula": "La4N2Se3", "space_group": "C2/c", "property": "point defect", "of": {"defect": "C on N's site"}, "method": {"name": "r²SCAN+rVV10 supercell at one k-point, searched from several starting structures in PBEsol, relaxed in VASP, given its energies by single points in our DFT code, corrected for its size, and set against HSE06's band edges", "program": "VASP 6.6.1 for the supercells' structures, with our DFT code for their energies, our DFT code for the band edges and the permittivity, and pydefect 0.10.1 for the correction", "known_error": "Twenty-four acceptors' levels were 0.26 eV from measured ones on average, and mostly too deep; formation energies were 0.5 eV off for Schottky and Frenkel pairs, nearly all in halides, and a like calculation of neutral oxygen vacancies was 0.8 eV off. All those tests but the oxygen vacancies' had VASP's energies for the supercells, and not our DFT code's. The cells weren't relaxed again in our DFT code, which would usually change the energies only slightly. A capture's relaxation and emission peak are more sensitive to that."}, "notes": ["Charges from +3 to −1 were calculated, in a supercell of 54 atoms whose images lie 10.3 Å apart. There, at one mean-value k-point, away from Γ, VASP relaxed 18 defect structures with PBEsol, and then, with r²SCAN+rVV10, the best at each charge that the defect held. A relaxation stops, often at its first step in the second functional, once it is predicted to gain under 4 meV more in the first or 8 meV in the second, and that gain is counted. One that runs out of steps may have up to 50 meV left. The size correction (after Kumagai and Oba) uses a static permittivity of 15 to 23 by axis.", "The remaining notes are on the crystal's structure and ground state.", "The gap in r²SCAN+rVV10 is typically 20 to 30% too narrow, by our tests."], "caution": "Some of these results are doubtful; see the notes after them.", "structure": {"cell": {"a": 13.347, "b": 10.342, "c": 6.57, "beta": 89.96}, "sites": [["La", "8f", 0.1255, 0.1816, 0.0295], ["La", "8f", 0.1647, 0.422, 0.5741], ["N", "8f", 0.2058, 0.3745, 0.9164], ["Se", "4e", 0, 0.4031, 0.25], ["Se", "8f", 0.1162, 0.1308, 0.5356]], "relaxed_in": "r²SCAN+rVV10", "starting_structure": "a calculated one from the Materials Project"}, "values": {"host_band_gap_eV": 2.39, "stable_charges": null, "transition_levels": [{"charges": "+3/+2", "above_valence_band_eV": null, "below_conduction_band_eV": null}, {"charges": "+2/+1", "above_valence_band_eV": null, "below_conduction_band_eV": null}, {"charges": "+1/-1", "above_valence_band_eV": null, "below_conduction_band_eV": null}], "formation_energy_with_fermi_level_at_valence_band_top_eV": {"+3": null, "+2": null, "+1": null, "0": 1.95, "-1": 3.3}, "formation_energy_with_fermi_level_in_mid_gap_eV": null, "growth_for_these_energies": {"favours_the_defect": "most", "chemical_potentials_from_elements_at_0_K_eV": {"C": 0.0, "N": -2.27}, "in_equilibrium_with": ["solid LaSe from the Materials Project", "solid La₂C₂Se from Alexandria"]}, "unpaired_electrons": {"+3": null, "+2": null, "+1": 0, "-1": 0}, "capture_of_a_carrier": {"charge_before": -1, "captures": "hole", "zero_phonon_line_eV": 1.35, "relaxation_energy_eV": 0.41, "mean_phonon_energy_meV": 30, "huang_rhys_factor": null, "classical_barrier_to_nonradiative_capture_eV": null, "emission_peak_if_radiative_eV": 0.94, "emission_width_at_300_K_eV": 0.36}}, "ground_state": {"method": "r²SCAN+rVV10", "program": "our DFT code", "energy_above_hull_meV_per_atom": 0, "magnetic_order": "none"}, "notes_on_the_results": {"notes": ["Aligned by the mean electrostatic potential, HSE06's valence-band top lies 0.33 eV below r²SCAN+rVV10's, and its conduction-band bottom 0.18 eV above r²SCAN+rVV10's, whose gap is 1.88 eV with the supercell's settings. Unless it is said below, a deep level stays put while those edges move, so its depth changes by that edge's shift.", "The formation energies and levels are from single points in our DFT code with r²SCAN+rVV10, at the same k-point, on the structures that VASP relaxed: the perfect cell's and the defect's at charges of +3, +2, +1, 0 and −1. The elements' energies are our DFT code's too, as the chemical potentials are. The structures, the spins, the orbitals that decide which states count and the relaxation that follows a capture are VASP's. So are r²SCAN's own gap and band edges above, and the energy by which the perfect crystal traps a carrier, which therefore compares only roughly with the energies here.", "At a charge of −1, it has 4 La at 2.38 to 2.41 Å, where N had 4 La at 2.35 to 2.41 Å. At a charge of +2, with one unpaired electron and 53% of the atoms' spin on one C, one N and one La, it has 1 N at 1.33 Å and 2 La at 2.46 to 2.49 Å, where N had 4 La at 2.35 to 2.41 Å (of which 2 La are now 2.71 to 3.12 Å away), and lies 0.9 Å off the site, and one N atom has moved 1.0 Å towards the defect's site. At a charge of +3, it has 1 N at 1.28 Å and 1 La at 2.53 Å, where N had 4 La at 2.35 to 2.41 Å (of which 3 La are now 2.57 to 2.90 Å away), and lies 0.7 Å off the site, and one N atom has moved 1.0 Å towards the defect's site.", "At a charge of −1 the defect can capture a hole from the valence-band top, which frees 1.35 eV. The atoms then move, by 2.9 amu^½ Å in mass-weighted distance, and give 0.41 eV to phonons, so the emission peaks at 0.94 eV. Of that relaxation, 0.15 eV is the correction for the cell's size, mostly for the ions' polarisation beyond it. The motion and its forces are only those within the cell. By the forces that set off that motion, the phonons' mean energy is 30 meV. That makes the band 0.26 eV wide at half its height in the cold, and 0.36 eV at 300 K. The classical barrier to capture and the Huang–Rhys factor are too sensitive to the small forces that were left on the initial structure to be given. Any error in HSE06's gap passes into these energies. This capture is at the level (0/−1), 1.35 eV above the valence-band top and 1.04 eV below the conduction-band bottom. That isn't among the levels above, since the state at a charge of 0 misses being stable by 0.21 eV where it comes nearest. In that state, with one unpaired electron and 58% of the atoms' spin on one C, it has 4 La at 2.40 to 2.49 Å, where N had 4 La at 2.35 to 2.41 Å. Stiff modes rule the phonons' mean energy, so a Huang–Rhys factor made from it would be a lower bound. The hole is taken from its band's edge, though by this method it first traps itself in this crystal, by perhaps 0.17 eV, which would lower the zero-phonon line by as much. In our tests in GaN, this method's emission peaks were 0.15 to 0.9 eV too low.", "Much of the conduction-band bottom lies on La, whose 4f levels r²SCAN+rVV10 misplaces, so the defect's levels are less sure than usual.", "The closed shell at a charge of +1 came out unstable beside a stable open one, from whose structure it wasn't started. So a lower form or spin of it may have been missed, and its energy and levels aren't settled.", "These numbers aren't settled, and are only for information. With the Fermi level at the valence-band top, the formation energy came out at 0.36 eV at a charge of +1.", "N₂ is taken as no richer than at 1000 K and 1 bar, and all else is at 0 K. With the Fermi level near enough to the valence-band top its energy is below zero, so it would form until it had pushed the Fermi level back.", "Its structure at a charge of +1 isn't described here, and may differ by bonds that are broken or made. No charge more positive than +3 was calculated, though it may reach one, so a level may be missing, and the formation energy too high. Only the nearest neighbours are listed, so longer bonds may be left out.", "Another form of this crystal is 2 meV per atom lower, so this one may be unstable to a distortion that this supercell can't hold.", "With two or more holes, this defect may have a lower structure than the search found, since the atoms around it can then bond or move in more ways than were tried. So the values that this is likeliest to change aren't given, and the others are for the structures that were found."]}, "run_times": {"this_property": ["Our DFT code, r²SCAN single point (18 atoms, 24 k-points): 17 s on 4 vCPUs (AMD EPYC).", "Our DFT code, r²SCAN single point (18 atoms, 90 k-points): 15 s on 16 vCPUs (AMD EPYC).", "Our DFT code, r²SCAN single point with band energies, 3 runs (18 atoms, 24 k-points): from 12 s (bands at 63 k-points) to 19 s (bands at 66 k-points) on 16 vCPUs, summing to 46 s.", "Our DFT code, r²SCAN single point with band energies (18 atoms, 24 k-points, bands at 15 k-points): 21 s on 4 vCPUs (AMD EPYC).", "Our DFT code, HSE06 single point with band energies (18 atoms, 36 k-points, bands at 5 k-points): 4.5 min on 32 vCPUs (AMD EPYC).", "Our DFT code, r²SCAN single point with band energies (18 atoms, 50 k-points, bands at 4 k-points): 31 s on 4 vCPUs (AMD EPYC).", "Our DFT code, r²SCAN DFPT Γ-point phonons, permittivity and Born charges with their ground state (18 atoms, 32 k-points, further k-points of its own for the field's response): 83 s on 16 vCPUs (AMD EPYC).", "pydefect, finite-size charge corrections, 20 runs: 2 to 4 s each on 4 vCPUs (AMD EPYC), summing to 46 s.", "Our DFT code, r²SCAN+rVV10 single point, 6 runs (54 atoms, 1 k-point): from 44 s (charged cell) to 1.9 min (spin-polarised) on 4 vCPUs (Intel Xeon), summing to 7.6 min.", "Our DFT code, r²SCAN+rVV10 single point with band energies (18 atoms, 50 k-points, bands at 4 k-points): 67 s on 4 vCPUs (Intel Xeon).", "Its runs, timed or not, include those on the perfect crystal, and any on an element, but not those behind its hull of competing phases."]}}